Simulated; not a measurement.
{"formula": "ZrZn2", "space_group": "Fd-3m", "property": "relaxed structure and ground state", "method": {"name": "MS2", "program": "VASP 6.6.1", "in_general": "The crystal is relaxed with density functional theory in VASP, a plane-wave PAW code, using MS2, a meta-GGA functional, with spin. DFT starts from a learned potential's guess (PET-MAD or PET-OMat) where that lies near the starting structure, and from the starting structure too where the guess goes far. A few collinear magnetic orders are tried wherever a moment survives, and the relaxation keeps the starting symmetry unless such an order lowers it. All this is at 0 K, for perfectly ordered crystals, without zero-point energy, spin–orbit coupling, a Hubbard U or long-range dispersion forces. VASP gives the energies, forces and stresses, and our own optimiser moves the atoms and the cell, with the stress corrected for the finite cutoff. In our tests, runs on one structure settled in states up to 0.17 eV per atom apart, and volumes were up to 8% too small.", "caveats": ["In our tests on magnetic metals, MS2's runs in VASP on one structure settled in states up to 0.17 eV per atom apart."]}, "values": {"volume_Å3_per_atom": 16.17, "density_g_per_cm3": 7.6, "formation_energy_eV_per_atom": -0.363, "band_gap_eV": 0.0, "magnetic_order": "ferromagnetic", "net_spin_moment_μB_per_formula_unit": 0.99, "largest_atomic_spin_moment_μB": 0.6}, "structure": {"origin_choice": 2, "cell": {"a": 7.294}, "sites": [["Zr", "8a", 0.125, 0.125, 0.125], ["Zn", "16d", 0.5, 0.5, 0.5]], "relaxed_in": "MS2", "starting_structure": "a measured one from the Crystallography Open Database", "before_relaxation": {"space_group": "Fd-3m", "origin_choice": 2, "cell": {"a": 7.397}, "sites": [["Zr", "8a", 0.125, 0.125, 0.125], ["Zn", "16d", 0.5, 0.5, 0.5]]}}, "measured": ["Measured at an unlisted temperature: a = 7.397 Å (Schreurs et al., Materials Research Bulletin 24, 1141, 1989; COD 1540924). The relaxed volume is 4.1% smaller."], "notes_on_the_results": {"notes": ["Relaxed ZrZn₂: space group Fd-3m, 6 atoms in the primitive cell, 16.17 Å³ per atom, 7.60 g/cm³", "Neighbours: Zr has 12 Zn at 3.02 Å and 4 Zr at 3.16 Å. Zn has 6 Zn at 2.58 Å and 6 Zr at 3.02 Å [icosahedron].", "Formation energy: −0.363 eV per atom, from hcp Zr (space group P6_3/mmc) and hcp Zn (space group P6_3/mmc).", "Magnetism: ferromagnetic, with a net moment of 0.99 μB per formula unit (μ₀M = 0.237 T). The moments within atomic spheres, whose radii are about 0.4 of each atom's shortest bond and so grow with it, are Zr 0.60 μB.", "This is the lowest state found from seven collinear starts. On the structure relaxed from parallel spins, rougher runs with fewer k-points give the states these energies in meV per Zr, by the share of Zr–Zr pairs that are opposed: parallel, 0; 1/4 at 3.16 Å and 7/12 at 6.05 Å (0.4 μB on Zr), +34; 1/4 at 3.16 Å and 3/4 at 6.05 Å (0.4 μB on Zr), +35; half at 3.16 Å and half at 6.05 Å (0.3 μB on Zr), +53. With each relaxed and with the full k-points, the best other state of short period lies 37 meV per Zr higher. An order that turns over less often, as with two layers up and two down, or unevenly, as with one spin in four, lies closer to parallel spins, at +34 meV per Zr in the rougher runs, but isn't counted as the best other state. The list leaves out further states, from +57 up.", "Band gap (MS2): none, so it is a metal. The density of states at the Fermi level, averaged over about 0.1 eV, is 0.50 per eV per atom. Its spin polarisation is 26%, in favour of the minority spin."]}, "run_times": {"this_calculation": ["VASP, MS2 single point, 9 runs: from 59 s (6 atoms, 6×6×6 k-mesh, light settings) to 11 min (12 atoms, 108 k-points, spin-polarised, light settings) on 4 vCPUs, summing to 50 min.", "VASP, MS2 single point, 2 runs (spin-polarised): 13 min (12 atoms, 256 k-points) and 13 min (24 atoms, 108 k-points, light settings) on 16 vCPUs.", "The learned potential PET-OMat, finite-difference Hessian to precondition DFT's relaxation, 2 runs: 12 s (6 atoms) and 15 s (12 atoms) on 4 vCPUs (AMD EPYC).", "VASP, MS2 relaxation, 2 runs (spin-polarised): 6.0 min (6 atoms, 6×6×6 k-mesh, 3 steps) and 22 min (12 atoms, 108 k-points, 4 steps) on 16 vCPUs.", "VASP, MS2 single point with band energies (6 atoms, 8×8×8 k-mesh, bands at 51 k-points, spin-polarised): 4.3 min on 16 vCPUs (Intel Xeon).", "Together these used 19 vCPU-hours."]}}